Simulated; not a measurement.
{"formula": "LiNpTi2O8", "space_group": "C2/m", "property": "refractive index and optical absorption", "method": {"name": "r²SCAN with spin–orbit coupling, by independent particles, with the shift that would give HSE06's gap without the coupling, and without excitons, local fields or phonons", "program": "dft", "known_error": "In our tests it missed 15 measured gaps of compounds of Tl, Pb or Bi by 0.4 eV on average, mostly too low, and eight refractive indices were 4% too high."}, "notes": ["Each transition is smeared by 0.1 eV, which limits how well an onset is placed.", "The remaining notes are on the crystal's structure and ground state.", "Where empty 5f levels set the gap, that in r²SCAN can be far narrower than a hybrid functional's, and we haven't tested it against measurement.", "With spin–orbit coupling a gap in r²SCAN is usually too narrow, so it needn't be nearer the real one than the gap without."], "caution": "Some of these results are doubtful; see the notes after them.", "structure": {"cell": {"a": 6.819, "b": 6.791, "c": 5.975, "beta": 92.11}, "sites": [["Li", "2a", 0, 0, 0], ["Np", "2c", 0, 0, 0.5], ["Ti", "4i", 0.4708, 0, 0.2297], ["O", "4g", 0, 0.3187, 0], ["O", "4h", 0, 0.311, 0.5], ["O", "4i", 0.1949, 0, 0.724], ["O", "4i", 0.2014, 0, 0.247]], "relaxed_in": "r²SCAN", "starting_structure": "a calculated one from the Alexandria database"}, "values": {"refractive_index_at_long_wavelengths": 2.31, "electronic_permittivity": 5.36, "refractive_index_at_589_nm": 2.46, "refractive_index_at_589_nm_by_polarisation": {"at 41° from a": 2.37, "along b": 2.46, "at 39° from c": 2.54}, "birefringence_at_long_wavelengths": 0.13, "birefringence_at_589_nm": 0.166, "abbe_number": null, "onset_of_direct_absorption_at_1_per_μm_eV": 2.49, "onset_above_band_gap_eV": 0.13, "onset_of_direct_absorption_at_10_per_μm_eV": 3.44, "direct_absorption_at_589_nm_per_μm": 0, "efficiency_of_an_ideal_solar_cell_0.5_μm_thick_by_direct_absorption_percent": 12.4}, "ground_state": {"method": "r²SCAN", "program": "dft", "energy_above_hull_meV_per_atom": 79, "magnetic_order": "none"}, "notes_on_the_results": {"notes": ["Every transition is moved up by 1.64 eV, which without the coupling would make the least direct gap 2.60 eV, as in HSE06. The coupling narrows r²SCAN's least direct gap by 0.22 eV, to 0.74 eV, which the shift makes 2.38 eV. It narrows r²SCAN's band gap by 0.18 eV, and the same change turns the 2.54 eV in HSE06 into 2.36 eV.", "Some polarisation reaches 1 per μm at 2.47 eV, and at 2.56 eV all of them do, a spread of 0.09 eV. The first polarisation lies along b and the last perpendicular to the ab plane, 90° apart.", "Up to 9 eV, the mean ε₂, smoothed by 0.1 eV, has a peak of 5.8 at 6.3 eV.", "The mean index rises by 0.1934 from 656 to 486 nm, for an Abbe number of 7.5, which doesn't count, since the crystal absorbs at or near those wavelengths.", "Sunlight (AM1.5G) offers 8.1 mA/cm² above the band gap of 2.36 eV, of which a film 500 nm thick on a mirror, with no reflection at its front, absorbs 6.5. With only the radiative loss of a perfect absorber with that gap, a film's efficiency would be 12.4%. That is as uncertain as the absorption near the edge.", "Without the coupling, by the same functional and shift, absorption would reach 1 per μm at 2.70 eV, which is 0.16 eV above its band gap of 2.54 eV; the spread between polarisations would be 0.62 eV; the index at 589 nm would be 2.44; a film's efficiency would be 8.2%.", "With an empty 5f shell, the real absorption can begin far under HSE06's gap. UO₃'s begins about 1 eV under it (Wei et al., Chem. Sci. 16, 6744, 2025), and uranyl salts absorb from 2.5 eV (Skrodzki et al., Sci. Rep. 8, 11629, 2018), though our HSE06 gives UO₂F₂ a gap of 5.0 eV. The shift exceeds the unshifted direct gap with the coupling, so the strength of the absorption near the edge is uncertain. r²SCAN misplaces the f levels of Np, so the transitions from or to them are unreliable.", "HSE06's own gap with the coupling is 2.23 eV, where this spectrum takes 2.36."]}, "run_times": {"this_property": ["r²SCAN single point (12 atoms, 64 k-points): 8 s on 4 vCPUs (Intel Xeon).", "HSE06 single point with band energies (12 atoms, 108 k-points, bands at 4 k-points): 72 s on 16 vCPUs (Intel Xeon).", "r²SCAN+SOC single point with band energies (12 atoms, 108 k-points, with a search for the band edges over many further k-points): 51 s on 16 vCPUs (AMD EPYC).", "r²SCAN+SOC ground state and band symmetries (12 atoms, 6×6×6 k-mesh): 22 s on 16 vCPUs (AMD EPYC).", "r²SCAN+SOC single point with independent-particle optics (12 atoms, 180 k-points, 4,860-point k-mesh for the optics, 110 empty bands): 36 min on 32 vCPUs (Intel Xeon).", "r²SCAN single point with independent-particle optics (12 atoms, 180 k-points, 4,860-point k-mesh for the optics, 55 empty bands): 4.0 min on 16 vCPUs (Intel Xeon).", "r²SCAN single point with independent-particle optics (12 atoms, 240 k-points, 55 empty bands, k·p interpolation between the k-points): 5.5 min on 4 vCPUs (Intel Xeon).", "Together these used 21 vCPU-hours."]}}